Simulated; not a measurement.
{"formula": "Zr3IrCu2", "space_group": "Cmmm", "property": "optical response and colour of a metal", "method": {"name": "r²SCAN", "program": "dft", "known_error": "In our tests on 21 metals, its reflectance near 633 nm missed the measured one by 4 percentage points in the median, but by 19 to 28 in copper, TiN and AuAl₂, and in an earlier test by 38 in VN."}, "notes": ["The spectrum is that of independent particles, without local fields or spin–orbit coupling. The free electrons' damping isn't calculated, but taken as 0.1 eV. The transitions between bands are smeared by 0.1 eV, and their lifetimes, which would smooth peaks and dips, are left out.", "A reflectance is a flat surface's at normal incidence, and the colour is that of its mirror reflection in daylight. They and ε are means over polarisations. The film is free-standing and has that mean ε, and the sunlight is AM1.5G. The sphere is far smaller than the wavelength, and a value for a range is a mean over photon energy. The dip is the lowest clear local minimum from 390 to 750 nm, and its place is only rough.", "r²SCAN puts the filled d bands of Cu too high, so any transitions from them begin too low, in a true metal by some tenths of an eV.", "The lowest plasmon is taken as the first energy at which ε₁ rises through zero with an ε₂ under 2, or under 5 if that zero is sharp. The strongest peak of energy loss can lie far higher. Over 8 eV ε₁ often grazes zero, so the plasmon can be many eV wide, and another zero could have counted. Its energy hasn't been tested against measurement."], "structure": {"cell": {"a": 4.583, "b": 13.818, "c": 3.317}, "sites": [["Zr", "2a", 0, 0, 0], ["Zr", "4i", 0, 0.3363, 0], ["Ir", "2c", 0.5, 0, 0.5], ["Cu", "4j", 0, 0.1765, 0.5]], "relaxed_in": "r²SCAN", "starting_structure": "a calculated one from the Alexandria database"}, "values": {"unscreened_plasma_energy_of_free_electrons_eV": 4.11, "least_unscreened_plasma_energy_over_polarisations_eV": 3.17, "polarisation_of_plasmon_and_onset": "along c", "lowest_plasmon_eV": 13.69, "interband_onset_eV": null, "reflectance_percent": {"450 nm": 39, "550 nm": 55, "633 nm": 61, "650 nm": 63}, "permittivity_at_633_nm": {"ε1": -7.7, "ε2": 16}, "dip_in_reflectance": {"wavelength_nm": 410, "reflectance_percent": 37}, "interband_ε2": {"0.5 eV": 64, "0.75 eV": 54, "1 eV": 51, "1.25 eV": 35, "1.5 eV": 30, "2 eV": 16, "3 eV": 9.3, "5 eV": 12}, "plasmonic_quality_−ε1/ε2_at_633_nm": 0.47, "colour_CIELAB": {"L*": 79, "a*": 0, "b*": 15, "C*": 15}, "sunlight_absorbed_by_an_opaque_piece_percent": 39, "daylight_through_a_10_nm_film_percent": 32, "width_of_hyperbolic_range_eV": 0.0, "absorption_of_a_small_sphere_in_water_um2_per_um3": {"400 to 700 nm": 21, "700 to 1350 nm": 4.3}, "mean_interband_ε2_from_800_to_2500_nm": 46}, "ground_state": {"method": "r²SCAN", "program": "dft", "energy_above_hull_meV_per_atom": 67, "magnetic_order": "none"}, "notes_on_the_results": {"notes": ["The free electrons' plasma energy is 4.11 eV (4.2 along a, 3.2 along b and 4.8 along c). The plasmon is given for light polarised along c, where the crystal conducts best. That polarisation's ε₁ first rises through zero at 2.65 eV, but with an ε₂ of 8.9 that is too damped to count as a plasmon. The lowest zero that is sharp, or has little loss, is the plasmon at 13.69 eV.", "Up to 8 eV, the mean ε₂ of the transitions between bands has a local peak of 13 at 4.5 eV. For light polarised along c, the ε₂ of the transitions between bands is already over 1 at 0.3 eV, the lowest energy that is looked at, so no onset is given. A clear window, in which it stays under 1 just above the plasmon, is looked for only where the plasmon lies under 5 eV.", "At 633 nm, depending on the polarisation, it reflects 61% along a, 64% along b and 60% along c, a contrast of 4 points.", "Between 0.5 and 5 eV, a small sphere of it in water absorbs with its most prominent peak at 2.64 eV, where its cross-section for each volume is 28 μm² per μm³ and ε is −0.79 + 8.9i for the polarisation that absorbs most. By 5 eV that cross-section has risen further, to 44. The sphere's plasmon needs ε₁ near −3.5 and a small ε₂.", "From 0.42 eV to 0.93 eV, ε₁ is negative for one polarisation and positive for another, and that is the widest of several such stretches. But to count as hyperbolic it has to be larger in size than ε₂ in both, and no such range is 0.05 eV wide. Within that stretch it comes nearest at 0.77 eV, where ε is 6.8 + 62i along a, 13 + 63i along b and −35 + 48i along c."]}, "run_times": {"this_property": ["r²SCAN single point with independent-particle optics (6 atoms, 560 k-points, 140-point k-mesh for the optics, 100 bands, k·p interpolation between the k-points): 62 s on 4 vCPUs (AMD EPYC)."]}}